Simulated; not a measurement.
{"formula": "NbPd2", "space_group": "Immm", "property": "surface energy and work function", "of": {"face": "(1 1 0)", "termination": "NbPd2, with NbPd2 at 2.30 Å beneath it as cut"}, "method": {"name": "r²SCAN on a slab", "program": "dft", "known_error": "In our r²SCAN tests, work functions were 0.2 eV too low on average and up to 0.7 (37 faces of 16 crystals), and five elements' mean surface energies within 21% of measurement; compounds' are untested."}, "notes": ["The surface stress is rough: in our test on one face of a metal, it went from 0.8 to 1.9 N/m with the mesh and the thickness.", "The slab is bare and stoichiometric. A learned potential (PET-OMat) chose its cut and starting positions, from which r²SCAN relaxed it. A reconstruction may have been missed, and no other thickness was tried."], "structure": {"cell": {"a": 2.827, "b": 3.93, "c": 8.41}, "sites": [["Nb", "2a", 0, 0, 0], ["Pd", "4i", 0, 0, 0.3336]], "relaxed_in": "r²SCAN", "starting_structure": "a calculated one from the Materials Project", "slab": {"atoms": 21, "thickness_A": 16.1, "surface_cell": {"a": 4.84, "b": 4.85, "gamma": 119.9}}}, "values": {"surface_energy_J_per_m2": 1.96, "work_function_eV": 4.68, "tensile_surface_stress_averaged_over_directions_N_per_m": 2.1, "outer_atoms_move_out_from_slab_middle_A": {"Pd": -0.02, "Nb": -0.12}}, "ground_state": {"method": "r²SCAN", "program": "dft", "energy_above_hull_meV_per_atom": 0, "magnetic_order": "none"}, "notes_on_the_results": {"notes": ["The cut breaks 19.6 Nb–Pd (2.80 Å), 19.6 Pd–Pd (2.80 to 2.83 Å) and 4.9 Nb–Nb (2.83 Å) bonds per nm², for the two new faces together."]}, "run_times": {"this_property": ["The learned potential PET-OMat, first guess at the structure, which DFT may not use (3 atoms): 15 s on 4 vCPUs (AMD EPYC).", "The learned potential PET-OMat, screening and relaxations of candidate slabs, 3 runs (at most 112 atoms): from 18 s (1 face) to 48 s (13 faces) on 16 vCPUs, summing to 85 s.", "r²SCAN relaxation in a fixed cell, 3 runs (cell with vacuum): from 29 s (12 atoms, 130 k-points, 4 steps) to 70 s (21 atoms, 64 k-points, 3 steps) on 16 vCPUs, summing to 2.2 min.", "r²SCAN single point, 3 runs (cell with vacuum): from 27 s (12 atoms, 280 k-points) to 58 s (12 atoms, 240 k-points) on 16 vCPUs (Intel Xeon), summing to 2.1 min.", "r²SCAN single point, 3 runs (3 atoms): from 33 s (4,176 k-points) to 55 s (4,560 k-points) on 4 vCPUs (AMD EPYC), summing to 2.3 min.", "Together these used 1.7 vCPU-hours.", "These runs were for 3 cuts of its faces together."]}}